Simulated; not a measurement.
{"formula": "C7H11KO9S", "space_group": "P-1", "property": "electric field gradients and quadrupole couplings", "method": {"name": "r²SCAN+rVV10", "program": "dft", "known_error": "In our tests on 74 crystals, 83 quadrupole couplings of various elements lay typically 10% from the measured ones, and within 25% four times in five, though small ones can be far off."}, "notes": ["The gradients are for atoms at rest. Vzz is the tensor's principal value of largest size. A coupling is the size of eQVzz/h, for the isotope's tabulated quadrupole moment Q (Stone, IAEA, INDC(NDS)-0833, 2021). A site's number counts its element's sites in the structure's order.", "Our tests had no ²H. Where water or a CH₃, NH₃ or NH₄ group turns, a measured coupling is an average, and can be far smaller.", "The remaining notes are on the crystal's structure and ground state.", "The gap in r²SCAN+rVV10 is typically 20 to 30% too narrow, by our tests."], "caution": "Some of these results are doubtful; see the notes after them.", "structure": {"cell": {"a": 7.051, "b": 7.157, "c": 11.716, "alpha": 85.54, "beta": 81.96, "gamma": 72.29}, "sites": [["K", "2i", 0.2234, 0.0622, 0.0978], ["H", "2i", 0.1514, 0.8019, 0.6536], ["H", "2i", 0.2154, 0.2413, 0.616], ["H", "2i", 0.1837, 0.7357, 0.9451], ["H", "2i", 0.2203, 0.6167, 0.8346], ["H", "2i", 0.3982, 0.5731, 0.2294], ["H", "2i", 0.3651, 0.1074, 0.7789], ["H", "2i", 0.4204, 0.0985, 0.3465], ["H", "2i", 0.3669, 0.8889, 0.8049], ["H", "2i", 0.3797, 0.3188, 0.9163], ["H", "2i", 0.5083, 0.6296, 0.4122], ["H", "2i", 0.4406, 0.3552, 0.0306], ["C", "2i", 0.0035, 0.7608, 0.4923], ["C", "2i", 0.0571, 0.2693, 0.6113], ["C", "2i", 0.0838, 0.6652, 0.2946], ["C", "2i", 0.1433, 0.1713, 0.4068], ["C", "2i", 0.2098, 0.7258, 0.5005], ["C", "2i", 0.2886, 0.6278, 0.3029], ["C", "2i", 0.3507, 0.6589, 0.4044], ["O", "2i", 0.0105, 0.8064, 0.0871], ["O", "2i", 0.0901, 0.1399, 0.3154], ["O", "2i", 0.143, 0.453, 0.1152], ["O", "2i", 0.2025, 0.3743, 0.8072], ["O", "2i", 0.2322, 0.7363, 0.8632], ["O", "2i", 0.2744, 0.7535, 0.5975], ["O", "2i", 0.3307, 0.1462, 0.4202], ["O", "2i", 0.4522, 0.9729, 0.7754], ["O", "2i", 0.488, 0.2735, 0.9644], ["S", "2i", 0.0064, 0.6336, 0.1627]], "relaxed_in": "r²SCAN+rVV10", "starting_structure": "a measured one from the Crystallography Open Database"}, "values": {"sites": {"K": {"Vzz_1e21_V_per_m2": -1.24, "asymmetry": 0.97, "isotope": "39K", "quadrupole_coupling_size_MHz": 1.81, "highest_NQR_line_MHz": 1.04}, "H1": {"Vzz_1e21_V_per_m2": 2.69, "asymmetry": 0.18, "isotope": "2H", "quadrupole_coupling_size_MHz": 0.186, "highest_NQR_line_MHz": 0.148}, "H2": {"Vzz_1e21_V_per_m2": 2.89, "asymmetry": 0.05, "isotope": "2H", "quadrupole_coupling_size_MHz": 0.2, "highest_NQR_line_MHz": 0.152}, "H3": {"Vzz_1e21_V_per_m2": 3.82, "asymmetry": 0.13, "isotope": "2H", "quadrupole_coupling_size_MHz": 0.264, "highest_NQR_line_MHz": 0.206}, "H4": {"Vzz_1e21_V_per_m2": 3.72, "asymmetry": 0.12, "isotope": "2H", "quadrupole_coupling_size_MHz": 0.257, "highest_NQR_line_MHz": 0.201}, "H5": {"Vzz_1e21_V_per_m2": 2.83, "asymmetry": 0.06, "isotope": "2H", "quadrupole_coupling_size_MHz": 0.195, "highest_NQR_line_MHz": 0.149}, "H6": {"Vzz_1e21_V_per_m2": 3.85, "asymmetry": 0.1, "isotope": "2H", "quadrupole_coupling_size_MHz": 0.266, "highest_NQR_line_MHz": 0.206}, "H7": {"Vzz_1e21_V_per_m2": 2.34, "asymmetry": 0.1, "isotope": "2H", "quadrupole_coupling_size_MHz": 0.162, "highest_NQR_line_MHz": 0.125}, "H8": {"Vzz_1e21_V_per_m2": 3.16, "asymmetry": 0.12, "isotope": "2H", "quadrupole_coupling_size_MHz": 0.219, "highest_NQR_line_MHz": 0.171}, "H9": {"Vzz_1e21_V_per_m2": 3.77, "asymmetry": 0.12, "isotope": "2H", "quadrupole_coupling_size_MHz": 0.26, "highest_NQR_line_MHz": 0.203}, "H10": {"Vzz_1e21_V_per_m2": 2.91, "asymmetry": 0.06, "isotope": "2H", "quadrupole_coupling_size_MHz": 0.201, "highest_NQR_line_MHz": 0.154}, "H11": {"Vzz_1e21_V_per_m2": 4.18, "asymmetry": 0.09, "isotope": "2H", "quadrupole_coupling_size_MHz": 0.289, "highest_NQR_line_MHz": 0.224}, "C1": {"Vzz_1e21_V_per_m2": 1.01, "asymmetry": 0.92}, "C2": {"Vzz_1e21_V_per_m2": 3.39, "asymmetry": 0.13}, "C3": {"Vzz_1e21_V_per_m2": -1.73, "asymmetry": 0.25}, "C4": {"Vzz_1e21_V_per_m2": 3.53, "asymmetry": 0.73}, "C5": {"Vzz_1e21_V_per_m2": -3.52, "asymmetry": 0.48}, "C6": {"Vzz_1e21_V_per_m2": 3.42, "asymmetry": 0.19}, "C7": {"Vzz_1e21_V_per_m2": 2.18, "asymmetry": 0.26}, "O1": {"Vzz_1e21_V_per_m2": 12.4, "asymmetry": 0.08, "isotope": "17O", "quadrupole_coupling_size_MHz": 7.68, "highest_NQR_line_MHz": 2.3}, "O2": {"Vzz_1e21_V_per_m2": -13.0, "asymmetry": 0.41, "isotope": "17O", "quadrupole_coupling_size_MHz": 8.02, "highest_NQR_line_MHz": 2.33}, "O3": {"Vzz_1e21_V_per_m2": 12.2, "asymmetry": 0.14, "isotope": "17O", "quadrupole_coupling_size_MHz": 7.53, "highest_NQR_line_MHz": 2.25}, "O4": {"Vzz_1e21_V_per_m2": 12.5, "asymmetry": 0.12, "isotope": "17O", "quadrupole_coupling_size_MHz": 7.76, "highest_NQR_line_MHz": 2.32}, "O5": {"Vzz_1e21_V_per_m2": -14.6, "asymmetry": 0.76, "isotope": "17O", "quadrupole_coupling_size_MHz": 9.06, "highest_NQR_line_MHz": 2.49}, "O6": {"Vzz_1e21_V_per_m2": 13.6, "asymmetry": 0.43, "isotope": "17O", "quadrupole_coupling_size_MHz": 8.4, "highest_NQR_line_MHz": 2.44}, "O7": {"Vzz_1e21_V_per_m2": 12.6, "asymmetry": 0.15, "isotope": "17O", "quadrupole_coupling_size_MHz": 7.81, "highest_NQR_line_MHz": 2.33}, "O8": {"Vzz_1e21_V_per_m2": -13.1, "asymmetry": 0.85, "isotope": "17O", "quadrupole_coupling_size_MHz": 8.08, "highest_NQR_line_MHz": 2.19}, "O9": {"Vzz_1e21_V_per_m2": -14.4, "asymmetry": 0.84, "isotope": "17O", "quadrupole_coupling_size_MHz": 8.9, "highest_NQR_line_MHz": 2.41}, "S": {"Vzz_1e21_V_per_m2": -1.93, "asymmetry": 0.92, "isotope": "33S", "quadrupole_coupling_size_MHz": 3.25, "highest_NQR_line_MHz": 1.84}}}, "ground_state": {"method": "r²SCAN+rVV10", "program": "dft", "energy_above_hull_meV_per_atom": 108, "magnetic_order": "none"}, "notes_on_the_results": {"notes": ["Where the asymmetry is near 1, Vzz's sign and axis say little.", "The remaining notes are on the crystal's structure and ground state.", "Its volume ends 8% smaller than in the measured structure from which it began."]}, "run_times": {"this_property": ["r²SCAN+rVV10 single point with electric field gradients (58 atoms, 90 k-points): 38 s on 16 vCPUs (AMD EPYC)."]}}